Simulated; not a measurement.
{"formula": "Sr4MnTaO8", "space_group": "Cmmm", "property": "relaxed structure and formation energy", "method": {"name": "r²SCAN+U (U = 1.7 eV on Mn)", "program": "dft", "known_error": "On oxides and halides with a U in our tests, it missed measured formation enthalpies by 0.03 eV per atom and volumes by 1% on average. Its competing phases and elements may have used any of our builds. Put on one zero, their energies agreed within 0.13 meV per atom in nine of ten, but about one magnetic run in fifty ended in another state."}, "notes": ["The values with spin–orbit coupling rest on a further run, with no atom moved and the spins started along c. All the others leave it out.", "The hull is built from a list of measured and predicted phases of these elements, in the same method. Most of those were relaxed by a learned potential and then loosely by DFT, which in a few left the potential's cell as it was.", "The energies of the metals with a U, and of O₂, F₂ and Cl₂, each have a shift that is fitted to measured formation enthalpies.", "A label such as Sr1 counts that element's sites, in the structure's order.", "The formation energy is relative to fcc Sr (ferromagnetic in r²SCAN, unlike the real metal; the moments lower that metal by about 8 meV per Sr atom), Mn's fitted energy, bcc Ta and O₂'s fitted energy.", "Our list of phases has no other structure of this formula, so none was compared.", "Its gap is called direct or indirect in the zone of the magnetic cell, which is twice as large as the crystal's primitive cell and folds its bands.", "In our tests on oxides, the gap in r²SCAN with a U missed measured ones by 0.5 eV on average, and was about as often too wide as too narrow.", "r²SCAN+U can choose the wrong magnetic order, or give one to a crystal that really has none."], "caution": "Some of these results are doubtful; see the notes after them.", "structure": {"cell": {"a": 5.663, "b": 12.419, "c": 5.65}, "sites": [["Sr", "4i", 0, 0.3537, 0], ["Sr", "4j", 0, 0.1425, 0.5], ["Mn", "2a", 0, 0, 0], ["Ta", "2c", 0.5, 0, 0.5], ["O", "4i", 0, 0.1566, 0], ["O", "4j", 0, 0.3376, 0.5], ["O", "8o", 0.2557, 0, 0.2554]], "relaxed_in": "r²SCAN+U (U = 1.7 eV on Mn)", "before_relaxation": {"source": "a guess, made by putting other elements into another crystal's structure, and relaxing or resizing it with learned potentials", "space_group": "Cmmm", "cell": {"a": 5.655, "b": 12.411, "c": 5.646}, "sites": [["Sr", "4i", 0, 0.3533, 0], ["Sr", "4j", 0, 0.1424, 0.5], ["Mn", "2a", 0, 0, 0], ["Ta", "2c", 0.5, 0, 0.5], ["O", "4i", 0, 0.1562, 0], ["O", "4j", 0, 0.3377, 0.5], ["O", "8o", 0.2547, 0, 0.2545]]}}, "values": {"formation_energy_eV_per_atom": -3.097, "energy_above_hull_meV_per_atom": 0, "band_gap_eV": 1.01, "gap_is_direct": false, "least_direct_gap_eV": 1.41, "density_g_per_cm3": 5.97, "volume_Å3_per_atom": 14.19, "magnetic_order": "antiferromagnetic", "kind_of_order_is_decided_in_this_method": true, "net_moment_μB_per_formula_unit": 0.0, "formation_energy_with_spin_orbit_eV_per_atom": -3.096, "band_gap_with_spin_orbit_eV": 1.02, "dimensions_of_bonding": 3, "is_polar": false, "nearest_neighbours_Å": {"Mn–O": 1.94, "Ta–O": 1.96, "Sr–O": 2.42}, "neighbours": {"Sr1 and Sr2": "9 O at 2.42 to 2.84 Å", "Mn": "6 O (2 at 1.94 and 4 at 2.04 Å) [MnO₆ octahedron]", "Ta": "6 O (4 at 1.96 and 2 at 2.02 Å) [TaO₆ octahedron]", "O1": "1 Mn at 1.94 Å and 5 Sr (1 at 2.45 and 4 at 2.83 Å)", "O2": "1 Ta at 2.02 Å and 5 Sr (1 at 2.42, 2 at 2.83 and 2 at 2.84 Å)", "O3": "1 Ta at 1.96 Å, 1 Mn at 2.04 Å (Ta–O–Mn 180°) and 4 Sr (2 at 2.67 and 2 at 2.70 Å)"}, "shortest_distances_of_other_pairs_Å": {"Sr–Mn": 3.33, "Sr–Ta": 3.34, "Sr–Sr": 3.54, "Mn–Ta": 4.0}, "lowest_mixture_of_other_formulas": [{"formula": "Sr6Ta2O11", "space_group": "P1", "share_of_atoms": 0.452, "formation_energy_eV_per_atom": -3.305, "structure_is_by_analogy": true}, {"formula": "Sr4Mn2O7", "space_group": "P2_1/c", "share_of_atoms": 0.309, "formation_energy_eV_per_atom": -2.769, "structure_is_by_analogy": true}, {"formula": "Sr2MnTaO6", "space_group": "P2_1/c", "share_of_atoms": 0.238, "formation_energy_eV_per_atom": -3.093, "structure_is_from": "OQMD"}], "energy_above_that_mixture_meV_per_atom": -8}, "notes_on_the_results": {"notes": ["A learned potential took the relaxation's first steps, and DFT finished it. Its relaxation looked for no distortion of lower symmetry, except any that an order of spins or orbitals brings. A separate calculation of its harmonic phonons, in the same method, gave an imaginary mode. That may mean that the crystal would distort at 0 K, but in a metal or a magnet it can also be only an error of that calculation. These values are for the structure as given.", "Through its 9 O, Sr1 shares faces with 5 Sr, 2 Mn and 2 Ta, edges with 4 Sr, and corners with 8 Sr and 1 Mn. Through its 9 O, Sr2 shares faces with 5 Sr, 2 Mn and 2 Ta, edges with 4 Sr, and corners with 8 Sr and 1 Ta. Through its 6 O, Mn shares faces with 8 Sr, and corners with 2 Sr and 4 Ta. Through its 6 O, Ta shares faces with 8 Sr, and corners with 2 Sr and 4 Mn.", "The relaxed crystal is itself among the listed phases, one built by analogy with a form of Sr₄MnRuO₈.", "Occupations of the d shells' natural orbitals, out of 1 for each spin, with U = 1.7 eV on Mn: Mn, majority 0.99 × 4, 0.46 and minority 0.24, 0.15, 0.09 × 2, 0.06.", "The electrons with a U may settle in several states, and this is the lowest that a search found in this cell."]}, "run_times": {"relaxation_and_ground_state": ["The learned potential PET-OMat, first guess at the structure, which DFT may not use (14 atoms): 15 s on 4 vCPUs (AMD EPYC).", "r²SCAN+U single point, 12 runs (spin-polarised): from 11 s (14 atoms, 36 k-points, light settings) to 27 s (28 atoms, 18 k-points, light settings) on 4 vCPUs (AMD EPYC), summing to 3.8 min.", "r²SCAN+U single point, 4 runs (spin-polarised): from 8 s (28 atoms, 24 k-points, light settings) to 28 s (28 atoms, 128 k-points) on 16 vCPUs (AMD EPYC), summing to 60 s.", "r²SCAN+U search for the lowest filling of the orbitals, 2 runs (spin-polarised, light settings): 11 s (14 atoms, 3×3×3 k-mesh) and 31 s (28 atoms, 12 k-points) on 4 vCPUs (AMD EPYC).", "r²SCAN+U relaxation (14 atoms, 96 k-points, spin-polarised, 5 steps): 14 s on 16 vCPUs (AMD EPYC).", "r²SCAN+U single point with band energies, 4 runs (28 atoms, spin-polarised): from 16 s (18 k-points, bands at 10 k-points) to 60 s (128 k-points, bands at 80 k-points) on 16 vCPUs (AMD EPYC), summing to 2.7 min.", "r²SCAN+U+SOC single point with band energies (28 atoms, 18 k-points, bands at 10 k-points): 3.0 min on 16 vCPUs (AMD EPYC).", "Together these used 2.1 vCPU-hours."]}}